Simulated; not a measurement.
{"formula": "Ni4CuN", "space_group": "C2/c", "property": "plasma frequency and Fermi velocity", "method": {"name": "r²SCAN", "program": "The DFT code and BoltzTraP2 26.3.1", "known_error": "In our tests on 28 metals, its plasma frequencies missed the measured ones by 13% in the median and were mostly too high, most of all in the magnets Fe and FeSn, at 1.7 and 2.6 times the measured."}, "notes": ["BoltzTraP2 interpolated the bands from 3775 irreducible k-points. The sums over the Fermi surface are at 300 K, without spin–orbit coupling. The plasma frequency is Drude's, unscreened. All electrons are taken to have one mean free path λ, which isn't calculated. Correlations that make electrons heavier are left out."], "structure": {"cell": {"a": 11.273, "b": 4.499, "c": 4.97, "beta": 106.05}, "sites": [["Ni", "8f", 0.0944, 0.0857, 0.9416], ["Ni", "8f", 0.1954, 0.4155, 0.6483], ["Cu", "4e", 0, 0.4031, 0.25], ["N", "4c", 0.25, 0.25, 0]], "relaxed_in": "r²SCAN", "starting_structure": "a calculated one from the Alexandria database"}, "values": {"plasma_frequency_eV": 2.85, "rms_fermi_velocity_1e5_m_per_s": 2.39, "resistivity_times_mean_free_path_1e-16_ohm_m2": 15.1, "lowest_plasma_frequency_eV": 2.42, "highest_plasma_frequency_eV": 3.31, "resistivity_times_mean_free_path_along_best_axis_1e-16_ohm_m2": 11.5, "resistivity_times_mean_free_path_along_worst_axis_1e-16_ohm_m2": 21.2}, "ground_state": {"method": "r²SCAN", "program": "dft", "energy_above_hull_meV_per_atom": 51, "magnetic_order": "none"}, "notes_on_the_results": {"notes": ["The plasma frequency is 3.31 eV along b, 2.75 at 4° from a and 2.42 at 4° from the normal to the ab plane, with a root mean square of 2.85. On their own k-mesh, these sums have 0.55 states per eV and atom at the Fermi level.", "The resistivity times λ is 11.5 × 10⁻¹⁶ Ω m² along b, 15.6 at 8° from a and 21.2 at 8° from the normal to the ab plane, with a harmonic mean of 15.1."]}, "run_times": {"this_property": ["r²SCAN single point with band energies, 12 runs (12 atoms, 405 k-points): from 12 s (bands at 208 k-points) to 29 s (bands at 714 k-points) on 16 vCPUs (AMD EPYC), summing to 4.3 min.", "BoltzTraP2, band interpolation and Boltzmann transport, 3 runs (12 atoms, 7 bands): from 4 s (208 irreducible k-points) to 14 s (1,429 irreducible k-points) on 4 vCPUs (AMD EPYC), summing to 22 s.", "BoltzTraP2, band interpolation and Boltzmann transport (12 atoms, 7 bands, 3,775 irreducible k-points): 56 s on 32 vCPUs (AMD EPYC).", "Together these used 1.7 vCPU-hours."]}}